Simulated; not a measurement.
{"material": "amorphous SiO₂/largely crystalline HfO₂ with an oxide layer of 50% Ba and 50% Th", "family": "dipole layers between amorphous silica and largely crystalline hafnia", "design": {"dopant": "Ba", "codopant": "Th", "share": 50}, "added_cations_1e14_per_cm2": {"Ba": 3.63, "Th": 3.63}, "method": "Learned potentials made this structure. NEP89 quenched the two films, and PET-MAD relaxed them, and then, with every mass set to 25 u, melted the middle of the stack at 5000 K, held it at 3200 K for 4.5 ps, cooled it to 1400 K in 9 ps and then to 100 K, and relaxed it. r²SCAN at 500 eV (PAW, Γ point, dipole correction) then relaxed it for up to 12 steps, towards 0.12 eV/Å. Atoms tagged 0 stayed where the potentials put them, and those tagged 2 moved as one body. The undoped stacks' and crystalline oxides' values were calculated beforehand in the DFT code, with the same PAW files. A threshold shift is the vacuum step of a blank, which is the same stack with a layer of HfO₂, less this stack's.", "check_against_measurements": "This method missed its check: for six elements, differences between mean shifts were 0.32 V off, where 0.25 was allowed and predicting no change gives 0.44. That supports a large change's direction, and not its size. The other quantities are unchecked. No measured shift was compared for Ba. No measured shift was compared for Th.", "limits": "There is no silicon channel, gate metal or fixed charge, and the layer was put at the interface by hand. The potentials have no explicit long-range electrostatics. PET-MAD's energies favour large dipoles more than r²SCAN's do, so it probably exaggerates differences between layers. The slab's free faces can set its gap. The melt's height is fixed by an assumed volume for each oxide, which the added thickness mostly repeats.", "note": "This is one small glass. Its step scatters from glass to glass by 0.6 to 1.2 V, depending on the layer, so only the mean of many is a prediction. A state's shares are as the DFT code divides it among the atoms, and another division would give other shares.", "zero_of_the_shifts": "The blank only adds HfO₂ to HfO₂, which should shift nothing, yet its vacuum step lies 0.26 ± 0.05 V from that of the stack with no layer, for an unknown cause. So the zero of these shifts is unsure by about that much, and those from the blank were mostly more negative than the measured ones.", "threshold_shift_of_all_cells_V": {"mean": -1.018, "standard_error": 0.074, "cells": 128, "mean_from_the_stack_with_no_layer": -0.753}, "r2SCAN": {"vacuum_step_hafnia_less_silica_eV": -0.75, "slab_gap_eV": 4.255, "highest_filled_state_shares": {"O": 0.93, "Si": 0.01, "Hf": 0.03, "Ba": 0.02, "Th": 0.01}, "lowest_empty_state_shares": {"O": 0.39, "Si": 0.0, "Hf": 0.6, "Ba": 0.0, "Th": 0.0}, "threshold_shift_V": -1.194, "largest_force_left_eV_per_angstrom": 0.349, "dopants": {"Ba": {"effective_coordination_number": 5.94, "oxygen_bond_angstrom": 2.728, "share_of_its_oxygens_on_Si": 0.81, "share_of_its_oxygens_on_Hf": 0.29}, "Th": {"effective_coordination_number": 5.19, "oxygen_bond_angstrom": 2.321, "share_of_its_oxygens_on_Si": 0.32, "share_of_its_oxygens_on_Hf": 0.58}}, "Si_O_Si_bridges": 39, "oxygens_on_one_Si": 18, "O_O_bonds": 0}, "structure_from_the_learned_potentials": {"cell_angstrom": [10.5, 10.5, 30.0], "elements": "O O O O O Si Si O Si Si Si Si O O O O O O Si O O O Si O Si Si O Si Si O O O O O O Si O O O O Si O O O O Si Si Si O O O Si Si Si O O O O O O O Si O O O Si O O Si Si O O Hf Hf O Hf Hf O Hf O O O O O Hf O O O O Hf O O Hf Hf Hf Hf Hf O Hf O O Hf Hf O O O O O O O O Hf O O Hf O Hf O O O O O Hf O O Hf O O O O O Hf O O O O Hf O Hf O O O Hf O O Ba Th O O O Th O O O Th O Ba Ba Th O O Ba O O", "tags": "11100010101011010011110001001100010111001110101101010011110111000111000021212112221112111112212111112221211122222222222121111112212221112112122211111111111111111111", "positions_angstrom": [[7.088, 0.686, 9.476], [1.04, 7.832, 9.628], [8.784, 5.631, 13.964], [3.056, 2.138, 5.428], [9.836, 2.84, 7.72], [6.588, 8.017, 8.677], [7.476, 6.545, 13.802], [6.633, 6.939, 7.473], [2.588, 8.236, 9.422], [5.746, 5.693, 6.985], [4.441, 5.705, 14.344], [9.728, 3.36, 6.166], [9.244, 10.125, 10.638], [5.481, 10.384, 13.93], [7.892, 8.933, 8.523], [5.714, 1.119, 17.246], [4.562, 0.267, 6.595], [6.863, 2.815, 7.661], [7.786, 6.615, 10.984], [1.466, 8.144, 13.006], [9.14, 6.873, 10.138], [6.523, 7.323, 10.127], [1.737, 2.535, 6.261], [1.404, 1.349, 7.338], [3.181, 6.99, 6.841], [0.22, 6.464, 10.026], [0.522, 5.616, 8.67], [4.098, 9.515, 7.462], [6.972, 7.77, 16.611], [1.411, 9.976, 11.004], [2.936, 9.624, 8.613], [5.341, 8.984, 8.351], [10.031, 4.957, 6.291], [9.56, 4.3, 16.922], [1.696, 6.51, 6.44], [0.143, 0.464, 11.051], [4.148, 6.806, 15.449], [4.372, 4.196, 14.904], [3.284, 7.019, 8.475], [5.412, 4.876, 8.346], [4.566, 0.558, 12.753], [0.408, 1.609, 9.884], [6.346, 2.511, 14.901], [1.871, 3.975, 7.03], [3.284, 5.763, 13.191], [6.883, 3.196, 6.066], [4.793, 2.688, 14.562], [2.212, 0.857, 18.866], [3.531, 8.483, 6.339], [0.619, 5.719, 11.402], [0.426, 2.668, 5.306], [2.3, 9.073, 12.031], [5.512, 3.273, 8.461], [0.095, 1.511, 8.293], [7.731, 7.456, 12.415], [7.357, 5.113, 11.212], [3.25, 8.225, 10.926], [10.426, 1.061, 12.496], [6.562, 4.777, 5.936], [5.146, 0.41, 11.236], [7.294, 1.733, 11.883], [8.403, 10.275, 9.236], [9.449, 0.382, 8.195], [4.343, 6.039, 6.261], [8.344, 2.953, 5.458], [6.312, 1.43, 10.693], [5.567, 2.78, 9.999], [3.16, 10.226, 12.836], [0.892, 5.282, 7.131], [4.426, 1.811, 6.219], [4.299, 2.592, 7.642], [5.72, 2.302, 5.371], [7.466, 2.081, 24.264], [0.263, 3.266, 20.529], [2.213, 0.937, 24.684], [0.597, 8.592, 20.455], [3.965, 2.088, 24.264], [0.88, 7.082, 15.511], [9.313, 0.715, 19.148], [2.21, 6.191, 24.692], [0.462, 3.341, 22.685], [9.213, 8.631, 24.633], [3.833, 7.249, 18.918], [3.01, 9.674, 16.07], [3.933, 3.229, 20.637], [5.717, 0.937, 24.687], [2.176, 5.352, 17.395], [0.928, 7.445, 18.73], [6.038, 7.274, 20.346], [7.515, 3.281, 20.543], [10.39, 2.438, 18.706], [0.46, 5.866, 22.877], [3.96, 7.341, 24.262], [5.897, 0.57, 19.122], [9.213, 9.999, 23.155], [5.641, 5.781, 19.147], [7.597, 8.53, 20.606], [5.717, 4.513, 21.041], [1.024, 3.71, 17.136], [9.178, 7.368, 20.213], [9.21, 6.189, 24.694], [0.462, 2.084, 24.265], [5.714, 10.002, 23.159], [7.528, 1.946, 18.959], [5.712, 6.193, 24.691], [0.857, 10.354, 19.078], [6.391, 6.437, 17.379], [2.219, 7.273, 20.916], [7.465, 0.616, 22.866], [5.712, 3.379, 24.639], [9.214, 3.376, 24.647], [2.212, 10.005, 23.155], [2.209, 8.632, 24.627], [0.462, 8.592, 22.674], [7.463, 7.338, 24.264], [0.462, 0.619, 22.869], [9.212, 4.748, 23.172], [7.472, 3.339, 22.686], [5.709, 8.633, 24.633], [5.593, 9.754, 20.932], [3.963, 8.593, 22.675], [2.185, 4.44, 21.063], [2.246, 5.837, 19.479], [2.25, 9.74, 21.086], [3.97, 4.583, 19.159], [4.792, 10.463, 15.891], [7.383, 4.699, 19.05], [7.467, 8.588, 22.677], [3.962, 5.865, 22.878], [5.504, 2.022, 20.432], [3.966, 0.619, 22.871], [5.713, 4.753, 23.169], [2.214, 3.378, 24.639], [5.949, 5.865, 13.627], [9.177, 4.495, 21.033], [8.452, 7.888, 17.256], [0.461, 7.34, 24.261], [9.046, 1.825, 14.736], [3.848, 8.644, 20.521], [9.211, 0.932, 24.685], [9.381, 9.78, 20.964], [7.465, 5.865, 22.878], [2.21, 4.752, 23.168], [3.964, 3.341, 22.682], [1.105, 3.875, 15.138], [1.239, 1.001, 14.902], [2.583, 7.634, 16.774], [7.531, 9.886, 19.167], [7.264, 7.642, 14.981], [2.328, 1.993, 20.1], [8.008, 2.429, 16.478], [2.059, 1.79, 17.518], [9.187, 1.974, 20.856], [5.916, 8.982, 16.742], [9.227, 6.093, 18.291], [3.812, 1.663, 15.326], [8.982, 3.389, 12.57], [4.725, 5.416, 11.081], [0.953, 5.934, 13.76], [4.459, 2.193, 12.984], [3.65, 10.409, 18.984], [8.135, 10.241, 13.441], [9.056, 0.65, 17.184], [0.528, 4.782, 19.145]]}, "structure_after_r2SCAN": {"cell_angstrom": [10.5, 10.5, 30.0], "elements": "O O O O O Si Si O Si Si Si Si O O O O O O Si O O O Si O Si Si O Si Si O O O O O O Si O O O O Si O O O O Si Si Si O O O Si Si Si O O O O O O O Si O O O Si O O Si Si O O Hf Hf O Hf Hf O Hf O O O O O Hf O O O O Hf O O Hf Hf Hf Hf Hf O Hf O O Hf Hf O O O O O O O O Hf O O Hf O Hf O O O O O Hf O O Hf O O O O O Hf O O O O Hf O Hf O O O Hf O O Ba Th O O O Th O O O Th O Ba Ba Th O O Ba O O", "tags": "11100010101011010011110001001100010111001110101101010011110111000111000021212112221112111112212111112221211122222222222121111112212221112112122211111111111111111111", "positions_angstrom": [[7.102, 0.713, 9.451], [1.061, 7.86, 9.611], [8.519, 5.674, 14.152], [3.056, 2.138, 5.428], [9.836, 2.84, 7.72], [6.588, 8.017, 8.677], [7.431, 6.776, 13.737], [6.633, 6.939, 7.473], [2.609, 8.251, 9.436], [5.746, 5.693, 6.985], [4.402, 5.986, 14.072], [9.728, 3.36, 6.166], [9.229, 10.171, 10.651], [5.43, 10.726, 14.043], [7.892, 8.933, 8.523], [6.07, 1.601, 17.158], [4.562, 0.267, 6.595], [6.863, 2.815, 7.661], [7.83, 6.694, 10.948], [1.688, 8.364, 13.127], [9.134, 6.911, 10.016], [6.518, 7.368, 10.142], [1.737, 2.535, 6.261], [1.404, 1.349, 7.338], [3.181, 6.99, 6.841], [0.216, 6.517, 10.012], [0.522, 5.616, 8.67], [4.098, 9.515, 7.462], [6.751, 8.071, 16.424], [1.357, 10.019, 11.031], [2.936, 9.624, 8.613], [5.341, 8.984, 8.351], [10.031, 4.957, 6.291], [9.931, 4.918, 16.901], [1.696, 6.51, 6.44], [0.1, 0.521, 11.079], [3.804, 7.174, 14.948], [4.678, 4.578, 14.801], [3.284, 7.019, 8.475], [5.412, 4.876, 8.346], [4.619, 0.825, 12.773], [0.395, 1.643, 9.884], [6.544, 2.763, 14.716], [1.871, 3.975, 7.03], [3.243, 5.719, 12.95], [6.883, 3.196, 6.066], [4.997, 3.048, 14.414], [2.607, 1.57, 18.837], [3.531, 8.483, 6.339], [0.564, 5.865, 11.446], [0.426, 2.668, 5.306], [2.393, 9.277, 12.029], [5.512, 3.273, 8.461], [0.095, 1.511, 8.293], [7.947, 7.544, 12.35], [7.403, 5.19, 11.176], [3.271, 8.348, 10.934], [10.414, 1.166, 12.509], [6.562, 4.777, 5.936], [5.346, 0.512, 11.352], [7.494, 1.979, 11.75], [8.404, 10.278, 9.24], [9.449, 0.382, 8.195], [4.343, 6.039, 6.261], [8.344, 2.953, 5.458], [6.435, 1.527, 10.685], [5.58, 2.802, 9.99], [3.2, 10.526, 12.724], [0.892, 5.282, 7.131], [4.426, 1.811, 6.219], [4.299, 2.592, 7.642], [5.72, 2.302, 5.371], [7.853, 2.897, 24.168], [0.598, 4.12, 20.494], [2.6, 1.754, 24.587], [0.967, 9.386, 20.358], [4.352, 2.904, 24.168], [0.81, 7.456, 15.806], [9.698, 1.557, 19.065], [2.597, 7.007, 24.595], [0.849, 4.157, 22.589], [9.6, 9.447, 24.537], [4.148, 7.995, 18.843], [2.973, 10.294, 16.138], [4.313, 3.971, 20.571], [6.104, 1.753, 24.591], [2.566, 5.962, 17.381], [1.344, 8.228, 18.588], [6.384, 8.128, 20.155], [7.877, 4.163, 20.394], [10.91, 3.188, 18.725], [0.847, 6.682, 22.781], [4.347, 8.157, 24.165], [6.329, 1.36, 19.078], [9.6, 10.815, 23.059], [5.993, 6.525, 19.046], [8.017, 9.29, 20.463], [6.122, 5.34, 20.939], [1.417, 4.323, 17.181], [9.597, 8.211, 19.944], [9.597, 7.005, 24.598], [0.849, 2.9, 24.168], [6.101, 10.818, 23.062], [7.897, 2.791, 18.781], [6.099, 7.009, 24.595], [1.218, 11.117, 19.019], [6.069, 6.739, 17.043], [2.56, 8.054, 20.845], [7.852, 1.432, 22.77], [6.099, 4.196, 24.542], [9.601, 4.192, 24.551], [2.599, 10.821, 23.059], [2.596, 9.448, 24.531], [0.849, 9.408, 22.578], [7.85, 8.154, 24.167], [0.849, 1.435, 22.773], [9.599, 5.564, 23.076], [7.859, 4.155, 22.589], [6.096, 9.45, 24.537], [5.979, 10.579, 20.816], [4.35, 9.409, 22.579], [2.547, 5.196, 20.988], [2.619, 6.591, 19.455], [2.652, 10.527, 20.981], [4.336, 5.344, 19.135], [4.811, 11.038, 16.012], [7.791, 5.593, 18.898], [7.854, 9.404, 22.581], [4.349, 6.682, 22.782], [5.934, 2.862, 20.333], [4.353, 1.435, 22.775], [6.1, 5.57, 23.073], [2.602, 4.195, 24.543], [5.85, 6.339, 13.357], [9.536, 5.32, 20.975], [8.117, 8.296, 17.281], [0.848, 8.156, 24.165], [9.297, 2.558, 14.601], [4.241, 9.425, 20.408], [9.598, 1.748, 24.589], [9.764, 10.585, 20.882], [7.852, 6.681, 22.781], [2.597, 5.568, 23.072], [4.352, 4.157, 22.586], [1.443, 4.399, 15.161], [1.27, 1.554, 14.982], [2.889, 8.179, 16.693], [7.969, 10.696, 19.051], [7.24, 7.969, 14.846], [2.806, 2.696, 20.05], [8.278, 3.25, 16.282], [2.487, 2.487, 17.483], [9.507, 2.806, 20.738], [5.633, 9.247, 16.521], [9.8, 6.968, 17.886], [3.925, 2.167, 15.232], [9.22, 3.712, 12.313], [4.789, 5.349, 10.995], [1.152, 6.288, 13.905], [4.588, 2.49, 12.867], [4.027, 11.107, 18.851], [8.095, 10.843, 13.659], [9.55, 1.591, 17.056], [0.848, 5.607, 19.098]]}, "run_times": ["melt and quench of 2 cells with the learned potential PET-MAD, 64 runs (164 atoms): 2,105 to 6,146 s each on 4 vCPUs (AMD EPYC, Intel Xeon).", "r²SCAN relaxation, 128 runs (164 atoms): 163 to 2,644 s each on 16 vCPUs (AMD EPYC, Intel Xeon).", "HSE06 single point, 4 runs (164 atoms): 470 to 730 s each on 16 vCPUs (AMD EPYC, Intel Xeon)."]}